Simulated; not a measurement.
{"material": "CuAu(101) on WO₃(001) (monoclinic tungsten trioxide structure)", "family": "metal films on oxides and halides", "design": {"metal": "CuAu(101)", "substrate": "WO3(001)"}, "interface": "CuAu(101) on WO₃(001) (monoclinic tungsten trioxide structure)", "metal_structure": "L1₀", "model": "A clean film on a clean face, at 0 K. It is strained to a common cell with at least six of its atoms to a layer, and never to a smaller one or a multiple of that, even where the two lattices match, so it usually meets the face at many different sites. The work of adhesion is the work to part them, or twice the metal's surface energy if that is less. The contact angle follows from it by the Young–Dupré equation.", "method": "r²SCAN+rVV10 with PAW at 450 eV, in the DFT code. The learned potential PET-MAD searched for the face's reconstruction and the film's placing, and DFT relaxed the lowest that it found, with the ceramic's lower half held and the film's outer layers rigid. There is no dipole correction. Each material's crystal and surface energy, and an insulator's band edges, were calculated once beforehand, and aren't among this design's timed runs.", "check_against_measurements": {"summary": "The work of adhesion was compared with published wetting, mostly read at second hand (Harding 1970, Ogino 1973, Li 1992, Gladkikh 2015, and others). Nearly all is of liquid drops, whose works were divided by 0.78, the median ratio of the liquids' measured tensions to the calculated surface energies. On 46 pairs, changes were 0.73 J/m² off, against 0.84 for predicting none, but changes of substrate alone were no better than predicting none, and Fe, Co and Ni on silica came out about 1 J/m² too low. So the least change is supported only for a change of metal. A single contact angle, fitted to all pairs, does better, at 0.60. Pairs that reacted in the laboratory were left out, though some are allowed here, such as Ti on MgO. The angle was not scored, and the height and the barrier are unchecked. Three pairs that were found later, on Y₂O₃ and BaTiO₃, were missed by 0.4 to 0.6 J/m², and leave those figures nearly as they are. Only 16 of the listed crystals were compared, so the rest are unchecked, as are films of Sb, Bi and compounds.", "properties": {"work of adhesion": {"bar": "missed, with an error in a change of 0.73 J/m² where at most 0.45 was allowed, and 73% of signs right where 80% were needed", "least_change_taken_as_resolved": "0.8 J/m²"}}, "failed": {"a work of adhesion's change between two substrates": "an error in a change of 0.68 J/m², against a bar of 0.45 and 0.60 for predicting no change"}}, "warnings": ["A barrier below about 1 eV may be no barrier at all, since r²SCAN's Fermi level stops near its own conduction edge, which lies up to 0.8 eV below HSE06's.", "There is no Hubbard U, and no spin unless the metal is a magnet, so electrons that pass to the oxide's cations are poorly described.", "The film is perfectly ordered, and none of its elements is let gather at a face. Its contact angle is only formal.", "To fit the cell, the film is strained by over 7% in one direction, far more than a thick film would hold. The work to part is that strained film's, while the metal's surface energy, which sets the contact angle and caps the work of adhesion, is the unstrained one."], "work_of_adhesion_J_per_m2": 0.66, "work_to_part_J_per_m2": 0.66, "work_to_part_before_sides_relax_J_per_m2": 0.89, "work_to_part_by_PET_MAD_J_per_m2": 0.36, "contact_angle_degrees": 122, "metal_surface_energy_J_per_m2": 1.41, "ceramic_surface_energy_mean_of_both_faces_J_per_m2": 0.64, "first_layer_above_highest_ceramic_atom_angstrom": 1.8, "first_layer_to_nearest_ceramic_atom": {"Au–O": {"least_angstrom": 2.57, "mean_angstrom": 3.07}, "Au–W": {"least_angstrom": 3.97, "mean_angstrom": 4.14}, "Cu–O": {"least_angstrom": 1.94, "mean_angstrom": 2.71}, "Cu–W": {"least_angstrom": 3.59, "mean_angstrom": 3.95}}, "in_the_top_angstrom_of_a_cell_of_the_bare_face": "2 O", "area_angstrom2": 108.2, "film_principal_strains": [0.0838, -0.0334], "angle_as_laid_between_film_shortest_in_plane_bond_and_face_shortest_repeat_degrees": 18.8, "k_mesh": [3, 3, 1], "electron_barrier_with_HSE06_edges_eV": 0.35, "ceramic_HSE06_gap_on_its_mesh_eV": 3.1, "barrier_range_over_the_middle_atoms_eV": 0.45, "barrier_definition": "The bulk's HSE06 conduction edge, lined up on the electrostatic potential at the slab's middle atoms, less the slab's r²SCAN+rVV10 Fermi level. The range is the span of those atoms' line-ups. That span is between single sites of a thin, relaxed slab, and isn't the mean's error. In 173 test designs the innermost atoms alone moved the mean by at most about 0.25 eV.", "bulk_HSE06_and_r2SCAN_edges_seconds_on_16_CPUs": 1172, "crystals": ["WO₃ is indexed in P21/c, with a = 7.277 Å, b = 7.432 Å, c = 10.402 Å, β = 132.9°, as DFT relaxed it. It started from the Crystallography Open Database's entry 2106382, which PET-MAD relaxed first.", "CuAu is indexed in P4/mmm, with a = 2.845 Å, c = 3.533 Å, as DFT relaxed it. It started from the Crystallography Open Database's entry 9004223, which PET-MAD relaxed first."], "structure_relaxed_by_PET_MAD": {"cell_angstrom": [[7.277, 7.432, 0.0], [-7.277, 7.432, 0.0], [0.0, 0.0, 35.383]], "elements": ["O", "O", "O", "O", "O", "O", "O", "O", "O", "O", "W", "W", "W", "W", "O", "O", "O", "O", "W", "W", "W", "W", "O", "O", "O", "O", "O", "O", "O", "O", "O", "O", "O", "O", "O", "O", "O", "O", "O", "O", "O", "O", "W", "W", "W", "W", "O", "O", "O", "O", "W", "W", "W", "W", "O", "O", "O", "O", "O", "O", "O", "O", "O", "O", "O", "O", "O", "O", "O", "O", "O", "O", "O", "O", "W", "W", "W", "W", "O", "O", "O", "O", "W", "W", "W", "W", "O", "O", "O", "O", "O", "O", "O", "O", "O", "O", "O", "O", "O", "O", "O", "O", "O", "O", "O", "O", "W", "W", "W", "W", "O", "O", "O", "O", "W", "W", "W", "W", "O", "O", "O", "O", "O", "O", "O", "O", "O", "O", "Cu", "Cu", "Cu", "Cu", "Cu", "Cu", "Cu", "Cu", "Au", "Au", "Au", "Au", "Au", "Au", "Au", "Au", "Cu", "Cu", "Cu", "Cu", "Cu", "Cu", "Cu", "Cu", "Au", "Au", "Au", "Au", "Au", "Au", "Au", "Au", "Cu", "Cu", "Cu", "Cu", "Cu", "Cu", "Cu", "Cu", "Au", "Au", "Au", "Au", "Au", "Au", "Au", "Au", "Cu", "Cu", "Cu", "Cu", "Cu", "Cu", "Cu", "Cu", "Au", "Au", "Au", "Au", "Au", "Au", "Au", "Au"], "positions_angstrom": [[2.496, 3.862, 5.516], [2.496, 11.294, 5.516], [-1.732, 7.724, 5.5], [5.544, 7.724, 5.5], [-1.263, 13.036, 7.262], [-1.263, 5.604, 7.262], [-6.833, 7.631, 7.166], [0.443, 7.631, 7.166], [0.349, 3.53, 7.195], [0.349, 10.962, 7.195], [-1.361, 11.325, 7.898], [-1.361, 3.893, 7.898], [2.147, 7.356, 7.901], [-5.13, 7.356, 7.901], [-4.841, 9.203, 7.266], [2.436, 9.203, 7.266], [1.993, 5.554, 7.687], [-5.284, 5.554, 7.687], [2.249, 3.606, 7.164], [2.249, 11.038, 7.164], [-1.467, 7.596, 7.158], [5.81, 7.596, 7.158], [4.001, 7.247, 7.718], [-3.275, 7.247, 7.718], [-3.218, 11.347, 7.767], [-3.218, 3.915, 7.767], [-1.582, 9.389, 7.661], [-1.582, 1.956, 7.661], [-1.061, 11.522, 9.584], [-1.061, 4.09, 9.584], [-5.382, 7.621, 9.588], [1.895, 7.621, 9.588], [6.154, 7.292, 9.467], [-1.122, 7.292, 9.467], [1.942, 3.378, 9.484], [1.942, 10.81, 9.484], [2.492, 5.518, 11.187], [-4.784, 5.518, 11.187], [-3.168, 10.898, 11.165], [-3.168, 3.466, 11.165], [-3.206, 7.716, 11.188], [4.07, 7.716, 11.188], [2.287, 7.246, 11.736], [-4.99, 7.246, 11.736], [-1.389, 11.308, 11.767], [-1.389, 3.876, 11.767], [-1.064, 9.367, 11.24], [-1.064, 1.935, 11.24], [-1.672, 13.096, 11.728], [-1.672, 5.664, 11.728], [-1.348, 7.587, 11.164], [5.929, 7.587, 11.164], [2.243, 3.537, 11.184], [2.243, 10.969, 11.184], [0.48, 4.001, 11.773], [0.48, 11.433, 11.773], [0.415, 7.172, 11.783], [-6.862, 7.172, 11.783], [-5.231, 9.245, 11.741], [2.046, 9.245, 11.741], [2.609, 7.055, 13.41], [-4.668, 7.055, 13.41], [-1.644, 10.941, 13.427], [-1.644, 3.508, 13.427], [2.61, 3.924, 13.506], [2.61, 11.356, 13.506], [-1.642, 7.81, 13.523], [5.634, 7.81, 13.523], [-1.102, 13.022, 15.256], [-1.114, 5.591, 15.238], [-6.712, 7.637, 15.15], [0.567, 7.644, 15.15], [0.472, 3.445, 15.166], [0.474, 10.872, 15.179], [-1.311, 11.289, 15.752], [-1.305, 3.862, 15.75], [2.347, 7.269, 15.753], [-4.935, 7.26, 15.756], [-4.671, 9.19, 15.237], [2.616, 9.186, 15.214], [2.058, 5.492, 15.706], [-5.209, 5.484, 15.691], [2.327, 3.55, 15.151], [2.329, 10.976, 15.149], [-1.294, 7.596, 15.178], [5.982, 7.595, 15.179], [4.186, 7.147, 15.75], [-3.095, 7.159, 15.77], [-3.153, 11.352, 15.774], [-3.148, 3.908, 15.792], [-1.498, 9.314, 15.751], [-1.488, 1.881, 15.764], [-1.043, 11.389, 17.496], [-0.98, 3.999, 17.485], [-5.205, 7.518, 17.486], [2.131, 7.58, 17.483], [6.366, 7.219, 17.364], [-0.875, 7.229, 17.339], [2.02, 3.36, 17.353], [2.011, 10.765, 17.344], [2.509, 5.508, 19.117], [-4.748, 5.462, 19.3], [-3.134, 10.984, 19.343], [-3.072, 3.53, 19.079], [-3.065, 7.561, 19.039], [4.266, 7.595, 19.298], [2.408, 7.281, 19.636], [-4.848, 7.293, 19.63], [-1.27, 11.222, 19.674], [-1.284, 3.783, 19.645], [-1.107, 9.279, 19.316], [-1.005, 1.869, 19.223], [-1.434, 13.06, 19.592], [-1.458, 5.64, 19.658], [-1.205, 7.463, 19.004], [6.113, 7.477, 19.039], [2.298, 3.566, 19.032], [2.338, 10.972, 19.014], [0.626, 3.9, 19.811], [0.616, 11.286, 19.667], [0.518, 7.266, 19.713], [-6.75, 7.235, 19.83], [-5.058, 9.25, 19.597], [2.284, 9.263, 19.702], [2.536, 6.982, 21.367], [-4.409, 7.288, 21.331], [-1.314, 11.109, 21.432], [-1.633, 3.453, 21.337], [-0.422, 11.467, 23.203], [3.264, 15.158, 23.206], [7.806, 16.271, 23.394], [4.144, 12.566, 23.394], [9.062, 13.84, 23.107], [5.471, 10.097, 23.123], [2.678, 18.071, 23.367], [-1.02, 14.407, 23.357], [5.154, 16.921, 23.391], [1.444, 13.289, 23.35], [6.212, 14.246, 23.287], [2.462, 10.615, 23.273], [7.552, 11.744, 23.351], [3.832, 8.116, 23.394], [0.763, 16.306, 23.337], [4.368, 20.067, 23.398], [5.081, 18.624, 25.466], [1.436, 14.919, 25.475], [6.117, 15.846, 25.503], [2.45, 12.164, 25.484], [7.03, 13.16, 25.504], [3.341, 9.494, 25.51], [0.606, 17.774, 25.516], [-3.049, 14.085, 25.53], [0.564, 10.368, 25.491], [4.229, 14.066, 25.492], [8.856, 15.019, 25.468], [5.219, 11.311, 25.463], [2.41, 19.667, 25.469], [-1.247, 15.98, 25.449], [3.263, 16.763, 25.51], [-0.394, 13.074, 25.51], [0.508, 11.858, 27.667], [4.146, 15.575, 27.667], [1.418, 9.071, 27.667], [5.056, 12.788, 27.667], [9.604, 13.716, 27.667], [5.966, 10.0, 27.667], [3.237, 18.362, 27.667], [-0.402, 14.646, 27.667], [5.966, 17.433, 27.667], [2.327, 13.716, 27.667], [6.875, 14.646, 27.667], [3.237, 10.929, 27.667], [7.785, 11.858, 27.667], [4.146, 8.142, 27.667], [1.418, 16.504, 27.667], [-2.221, 12.788, 27.667], [-1.281, 11.493, 29.883], [2.357, 15.209, 29.883], [6.905, 16.138, 29.883], [3.267, 12.422, 29.883], [7.815, 13.351, 29.883], [4.176, 9.635, 29.883], [1.448, 17.996, 29.883], [-2.191, 14.28, 29.883], [1.448, 10.564, 29.883], [5.086, 14.28, 29.883], [2.357, 7.777, 29.883], [5.996, 11.493, 29.883], [3.267, 19.854, 29.883], [-0.372, 16.138, 29.883], [4.176, 17.067, 29.883], [0.538, 13.351, 29.883]]}, "structure_relaxed_by_DFT": {"cell_angstrom": [[7.277, 7.432, 0.0], [-7.277, 7.432, 0.0], [0.0, 0.0, 35.383]], "elements": ["O", "O", "O", "O", "O", "O", "O", "O", "O", "O", "W", "W", "W", "W", "O", "O", "O", "O", "W", "W", "W", "W", "O", "O", "O", "O", "O", "O", "O", "O", "O", "O", "O", "O", "O", "O", "O", "O", "O", "O", "O", "O", "W", "W", "W", "W", "O", "O", "O", "O", "W", "W", "W", "W", "O", "O", "O", "O", "O", "O", "O", "O", "O", "O", "O", "O", "O", "O", "O", "O", "O", "O", "O", "O", "W", "W", "W", "W", "O", "O", "O", "O", "W", "W", "W", "W", "O", "O", "O", "O", "O", "O", "O", "O", "O", "O", "O", "O", "O", "O", "O", "O", "O", "O", "O", "O", "W", "W", "W", "W", "O", "O", "O", "O", "W", "W", "W", "W", "O", "O", "O", "O", "O", "O", "O", "O", "O", "O", "Cu", "Cu", "Cu", "Cu", "Cu", "Cu", "Cu", "Cu", "Au", "Au", "Au", "Au", "Au", "Au", "Au", "Au", "Cu", "Cu", "Cu", "Cu", "Cu", "Cu", "Cu", "Cu", "Au", "Au", "Au", "Au", "Au", "Au", "Au", "Au", "Cu", "Cu", "Cu", "Cu", "Cu", "Cu", "Cu", "Cu", "Au", "Au", "Au", "Au", "Au", "Au", "Au", "Au", "Cu", "Cu", "Cu", "Cu", "Cu", "Cu", "Cu", "Cu", "Au", "Au", "Au", "Au", "Au", "Au", "Au", "Au"], "positions_angstrom": [[2.496, 3.862, 5.516], [2.496, 11.294, 5.516], [-1.732, 7.724, 5.5], [5.544, 7.724, 5.5], [-1.263, 13.036, 7.262], [-1.263, 5.604, 7.262], [-6.833, 7.631, 7.166], [0.443, 7.631, 7.166], [0.349, 3.53, 7.195], [0.349, 10.962, 7.195], [-1.361, 11.325, 7.898], [-1.361, 3.893, 7.898], [2.147, 7.356, 7.901], [-5.13, 7.356, 7.901], [-4.841, 9.203, 7.266], [2.436, 9.203, 7.266], [1.993, 5.554, 7.687], [-5.284, 5.554, 7.687], [2.249, 3.606, 7.164], [2.249, 11.038, 7.164], [-1.467, 7.596, 7.158], [5.81, 7.596, 7.158], [4.001, 7.247, 7.718], [-3.275, 7.247, 7.718], [-3.218, 11.347, 7.767], [-3.218, 3.915, 7.767], [-1.582, 9.389, 7.661], [-1.582, 1.956, 7.661], [-1.061, 11.522, 9.584], [-1.061, 4.09, 9.584], [-5.382, 7.621, 9.588], [1.895, 7.621, 9.588], [6.154, 7.292, 9.467], [-1.122, 7.292, 9.467], [1.942, 3.378, 9.484], [1.942, 10.81, 9.484], [2.492, 5.518, 11.187], [-4.784, 5.518, 11.187], [-3.168, 10.898, 11.165], [-3.168, 3.466, 11.165], [-3.206, 7.716, 11.188], [4.07, 7.716, 11.188], [2.287, 7.246, 11.736], [-4.99, 7.246, 11.736], [-1.389, 11.308, 11.767], [-1.389, 3.876, 11.767], [-1.064, 9.367, 11.24], [-1.064, 1.935, 11.24], [-1.672, 13.096, 11.728], [-1.672, 5.664, 11.728], [-1.348, 7.587, 11.164], [5.929, 7.587, 11.164], [2.243, 3.537, 11.184], [2.243, 10.969, 11.184], [0.48, 4.001, 11.773], [0.48, 11.433, 11.773], [0.415, 7.172, 11.783], [-6.862, 7.172, 11.783], [-5.231, 9.245, 11.741], [2.046, 9.245, 11.741], [2.609, 7.055, 13.41], [-4.668, 7.055, 13.41], [-1.644, 10.941, 13.427], [-1.644, 3.508, 13.427], [2.61, 3.924, 13.506], [2.61, 11.356, 13.506], [-1.642, 7.81, 13.523], [5.634, 7.81, 13.523], [-1.084, 13.033, 15.235], [-1.099, 5.6, 15.208], [-6.724, 7.681, 15.136], [0.556, 7.686, 15.142], [0.476, 3.442, 15.156], [0.477, 10.868, 15.16], [-1.297, 11.279, 15.747], [-1.292, 3.854, 15.75], [2.319, 7.298, 15.754], [-4.965, 7.29, 15.75], [-4.656, 9.209, 15.236], [2.631, 9.203, 15.213], [2.035, 5.514, 15.686], [-5.235, 5.505, 15.666], [2.34, 3.576, 15.162], [2.342, 11.002, 15.16], [-1.317, 7.581, 15.186], [5.959, 7.583, 15.187], [4.17, 7.148, 15.738], [-3.112, 7.16, 15.76], [-3.148, 11.396, 15.759], [-3.146, 3.951, 15.78], [-1.524, 9.327, 15.738], [-1.514, 1.896, 15.751], [-1.029, 11.386, 17.481], [-0.969, 4.008, 17.472], [-5.237, 7.544, 17.471], [2.118, 7.604, 17.478], [6.35, 7.23, 17.35], [-0.882, 7.219, 17.314], [2.027, 3.401, 17.34], [2.005, 10.805, 17.324], [2.532, 5.522, 19.131], [-4.734, 5.479, 19.273], [-3.142, 10.954, 19.345], [-3.078, 3.501, 19.063], [-3.074, 7.588, 18.992], [4.267, 7.615, 19.324], [2.401, 7.336, 19.651], [-4.849, 7.349, 19.624], [-1.275, 11.179, 19.681], [-1.296, 3.74, 19.662], [-1.098, 9.26, 19.337], [-0.995, 1.864, 19.241], [-1.453, 13.043, 19.563], [-1.492, 5.629, 19.641], [-1.215, 7.424, 18.989], [6.108, 7.44, 19.039], [2.293, 3.62, 19.026], [2.332, 11.024, 18.999], [0.607, 3.917, 19.802], [0.607, 11.301, 19.663], [0.516, 7.235, 19.682], [-6.748, 7.215, 19.824], [-5.09, 9.268, 19.591], [2.255, 9.28, 19.695], [2.5, 7.037, 21.373], [-4.384, 7.306, 21.302], [-1.319, 11.106, 21.427], [-1.656, 3.462, 21.35], [-0.432, 11.452, 23.164], [3.248, 15.141, 23.162], [7.742, 16.243, 23.29], [4.048, 12.56, 23.272], [9.038, 13.806, 23.072], [5.583, 9.957, 23.065], [2.662, 18.1, 23.232], [-1.077, 14.477, 23.214], [5.119, 16.915, 23.306], [1.386, 13.317, 23.267], [6.149, 14.234, 23.187], [2.345, 10.64, 23.171], [7.525, 11.742, 23.272], [3.768, 8.155, 23.313], [0.789, 16.302, 23.268], [4.356, 20.09, 23.312], [4.995, 18.606, 25.383], [1.355, 14.895, 25.41], [6.102, 15.838, 25.396], [2.427, 12.166, 25.375], [6.995, 13.173, 25.399], [3.28, 9.532, 25.403], [0.553, 17.776, 25.428], [-3.103, 14.094, 25.433], [0.536, 10.365, 25.389], [4.223, 14.052, 25.385], [8.836, 15.034, 25.37], [5.187, 11.324, 25.325], [2.369, 19.671, 25.339], [-1.297, 15.99, 25.335], [3.2, 16.738, 25.372], [-0.48, 13.066, 25.36], [0.54, 11.872, 27.539], [4.178, 15.588, 27.539], [1.45, 9.084, 27.539], [5.088, 12.801, 27.539], [9.636, 13.73, 27.539], [5.998, 10.014, 27.539], [3.269, 18.375, 27.539], [-0.369, 14.659, 27.539], [5.998, 17.446, 27.539], [2.359, 13.73, 27.539], [6.907, 14.659, 27.539], [3.269, 10.942, 27.539], [7.817, 11.872, 27.539], [4.179, 8.155, 27.539], [1.45, 16.517, 27.539], [-2.188, 12.801, 27.539], [-1.249, 11.506, 29.755], [2.389, 15.222, 29.755], [6.937, 16.151, 29.755], [3.299, 12.435, 29.755], [7.847, 13.364, 29.755], [4.208, 9.648, 29.755], [1.48, 18.009, 29.755], [-2.159, 14.293, 29.755], [1.48, 10.577, 29.755], [5.118, 14.293, 29.755], [2.389, 7.79, 29.755], [6.028, 11.506, 29.755], [3.299, 19.867, 29.755], [-0.34, 16.151, 29.755], [4.208, 17.08, 29.755], [0.57, 13.364, 29.755]]}, "run_times": ["search of a film's placings with PET-MAD (192 atoms): 402 s on 16 vCPUs (AMD EPYC).", "r²SCAN+rVV10 relaxation of a slab, 5 runs (64 to 192 atoms): 87 to 1,572 s each on 16 vCPUs (AMD EPYC, Intel Xeon).", "r²SCAN+rVV10 levels of a slab (192 atoms): 328 s on 16 vCPUs (AMD EPYC)."]}